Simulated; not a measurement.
{"formula": "CaCu4Si2", "space_group": "I4/mcm", "property": "relaxed structure and formation energy", "method": {"name": "r²SCAN", "program": "dft", "known_error": "On alloys and other crystals with few anions or none in our tests, it missed measured formation enthalpies by 0.05 eV per atom and volumes by 1.5% on average. Its competing phases and elements may have used any of our builds. Put on one zero, their energies agreed within 0.13 meV per atom in nine of ten, but about one magnetic run in fifty ended in another state."}, "notes": ["A learned potential took the relaxation's first steps, and DFT finished it. No distortion of lower symmetry was looked for, except any that an order of spins or orbitals brings, so the crystal may be unstable against one.", "The hull is built from a list of measured and predicted phases of these elements, in the same method. Most of those were relaxed by a learned potential and then loosely by DFT, which in a few left the potential's cell as it was.", "In our tests the cohesive energies of 22 transition metals missed by 0.4 eV per atom on average, and a compound carries its elements' errors in proportion.", "The states at the Fermi level are averaged over about 0.1 eV.", "The formation energy is relative to fcc Ca, fcc Cu and diamond Si.", "Our list of phases has no other structure of this formula, so none was compared."], "values": {"formation_energy_eV_per_atom": -0.273, "energy_above_hull_meV_per_atom": 36, "cohesive_energy_eV_per_atom": 4.13, "band_gap_eV": 0.0, "states_at_fermi_level_per_eV_per_atom": 0.26, "unenhanced_sommerfeld_coefficient_mJ_per_K2_per_mol_of_atoms": 0.62, "density_g_per_cm3": 5.7, "volume_Å3_per_atom": 14.59, "magnetic_order": "none", "dimensions_of_bonding": 3, "is_polar": false, "nearest_neighbours_Å": {"Cu–Cu": 2.36, "Cu–Si": 2.41, "Ca–Cu": 2.96}, "neighbours": {"Ca": "8 Cu at 2.96 Å, 8 Si at 3.38 Å and 2 Ca at 3.59 Å", "Cu": "4 Cu (1 at 2.36, 2 at 2.51 and 1 at 2.56 Å), 4 Si (1 at 2.41, 1 at 2.46 and 2 at 2.54 Å) and 2 Ca at 2.96 Å", "Si": "8 Cu (2 at 2.41, 2 at 2.46 and 4 at 2.54 Å), 1 Si at 3.26 Å and 4 Ca at 3.38 Å"}, "lowest_mixture_of_other_formulas": [{"formula": "CaCu2Si2", "space_group": "I4/mmm", "share_of_atoms": 0.714, "formation_energy_eV_per_atom": -0.432, "structure_is_from": "the Materials Project"}, {"formula": "Cu", "share_of_atoms": 0.286}], "energy_above_that_mixture_meV_per_atom": 36}, "structure": {"cell": {"a": 7.544, "c": 7.177}, "sites": [["Ca", "4a", 0, 0, 0.25], ["Cu", "16l", 0.1448, 0.6448, 0.1643], ["Si", "8h", 0.3473, 0.8473, 0]], "relaxed_in": "r²SCAN", "before_relaxation": {"source": "a guess, made by putting other elements into a known structure and scaling its cell", "space_group": "I4/mcm", "cell": {"a": 7.587, "c": 7.449}, "sites": [["Ca", "4a", 0, 0, 0.25], ["Cu", "16l", 0.1376, 0.6376, 0.1638], ["Si", "8h", 0.3388, 0.8388, 0]]}}, "notes_on_the_results": {"notes": ["No lower state came from starting with parallel spins.", "Its electrons could fill whole bands, but these overlap the next by at least 1.58 eV."]}, "run_times": {"relaxation_and_ground_state": ["The learned potential PET-MAD, first guess at the structure, which DFT may not use (14 atoms): 15 s on 4 vCPUs (AMD EPYC).", "r²SCAN single point, 5 runs (14 atoms): from 15 s (192 k-points, light settings) to 36 s (8×8×8 k-mesh) on 4 vCPUs (Intel Xeon), summing to 2.1 min.", "r²SCAN relaxation, 2 runs (14 atoms): 8 s (192 k-points, 4 steps) and 9 s (8×8×8 k-mesh, 5 steps) on 16 vCPUs.", "r²SCAN single point with band energies (14 atoms, 6×6×6 k-mesh, bands at 106 k-points): 6 s on 16 vCPUs (AMD EPYC).", "Together these used 15 vCPU-minutes."]}}